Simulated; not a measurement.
{"formula": "Th3AgC", "space_group": "Cmcm", "property": "electric field gradients and quadrupole couplings", "method": {"name": "r²SCAN", "program": "dft", "known_error": "In our tests on 74 crystals, 83 quadrupole couplings of various elements lay typically 10% from the measured ones, and within 25% four times in five, though small ones can be far off."}, "notes": ["The gradients are for atoms at rest. Vzz is the tensor's principal value of largest size. A coupling is the size of eQVzz/h, for the isotope's tabulated quadrupole moment Q (Stone, IAEA, INDC(NDS)-0833, 2021). A site's number counts its element's sites in the structure's order.", "Spin–orbit coupling is left out, which can move the gradients at and beside Th. In our tests it moved some heavy elements' by next to nothing, and Bi's in Bi₂Se₃ by over half.", "We haven't compared a gradient at Th1 and Th2 with measurement, so the known error doesn't cover it."], "caution": "Some of these results are doubtful; see the notes after them.", "values": {"sites": {"Th1": {"Vzz_1e21_V_per_m2": -56.7, "asymmetry": 0.23, "Vzz_axis": "along c", "isotope": "229Th", "quadrupole_coupling_size_MHz": 4267, "highest_NQR_line_MHz": 1267}, "Th2": {"Vzz_1e21_V_per_m2": 32.2, "asymmetry": 0.24, "Vzz_axis": "at 77° to its shortest bond (to C)", "isotope": "229Th", "quadrupole_coupling_size_MHz": 2419, "highest_NQR_line_MHz": 717}, "Ag": {"Vzz_1e21_V_per_m2": 7.29, "asymmetry": 0.06}, "C": {"Vzz_1e21_V_per_m2": 0.21, "asymmetry": 0.51}}}, "structure": {"cell": {"a": 3.775, "b": 12.916, "c": 10.261}, "sites": [["Th", "4c", 0, 0.052, 0.25], ["Th", "8f", 0, 0.3722, 0.0491], ["Ag", "4c", 0, 0.7519, 0.25], ["C", "4a", 0, 0, 0]], "relaxed_in": "r²SCAN", "starting_structure": "a calculated one from the Open Quantum Materials Database"}, "ground_state": {"method": "r²SCAN", "program": "dft", "energy_above_hull_meV_per_atom": 0, "magnetic_order": "none"}, "notes_on_the_results": {"notes": ["At Ag and C, a coarser mesh of k-points may change the gradient by up to a quarter, or by 0.04 × 10²¹ V/m² where it is small."]}, "run_times": {"this_property": ["r²SCAN single point with electric field gradients, 2 runs (10 atoms): 16 s (800 k-points) and 26 s (1,536 k-points) on 16 vCPUs (Intel Xeon)."]}}